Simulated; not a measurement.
{"formula": "Ba6Co7F26", "space_group": "Cm", "property": "electric field gradients and quadrupole couplings", "method": {"name": "r²SCAN+U (U = 2.3 eV on Co)", "program": "dft", "known_error": "In our tests on 74 crystals, none a known magnet or with a U, 83 quadrupole couplings lay typically 10% from the measured ones, but small ones can be far off, and in four salts with nearly degenerate d orbitals Fe's Mössbauer splittings were mostly 1.6 to 3 times too large."}, "notes": ["The gradients are for atoms at rest. Vzz is the tensor's principal value of largest size. A coupling is the size of eQVzz/h, for the isotope's tabulated quadrupole moment Q (Stone, IAEA, INDC(NDS)-0833, 2021). A site's number counts its element's sites in the structure's order.", "The gradients are those of the magnetic state, whose order, uneven filling of the orbitals or slight distortion can give a site a gradient or an asymmetry that the structure's symmetry forbids. Where it makes a site's atoms differ, the largest is given. An NQR line leaves out the hyperfine field of that order, which would split it.", "The remaining notes are on the crystal's structure and ground state.", "The crystal's structure is within 0.1 Å of space group C2/m.", "In our tests on five chlorides and bromides, the gap in r²SCAN with a U was up to 1.5 eV too narrow. We have tested no fluoride, whose gap may be several eV too narrow.", "r²SCAN+U can choose the wrong magnetic order, or give one to a crystal that really has none.", "With a U, an order of the d orbitals can distort a crystal far more than it really does."], "caution": "Some of these results are doubtful; see the notes after them.", "structure": {"cell": {"a": 19.287, "b": 5.968, "c": 12.313, "beta": 128.69}, "sites": [["Ba", "2a", 0, 0, 0], ["Ba", "2a", 0.0155, 0, 0.4922], ["Ba", "2a", 0.2111, 0, 0.4419], ["Ba", "2a", 0.5048, 0, 0.7488], ["Ba", "2a", 0.7006, 0, 0.7001], ["Ba", "2a", 0.716, 0, 0.1923], ["Co", "2a", 0.1319, 0, 0.8824], ["Co", "2a", 0.3428, 0, 0.8146], ["Co", "2a", 0.3732, 0, 0.3763], ["Co", "2a", 0.5837, 0, 0.3126], ["Co", "2a", 0.8581, 0, 0.596], ["Co", "4b", 0.3579, 0.255, 0.095], ["F", "2a", 0.2128, 0, 0.6733], ["F", "2a", 0.2436, 0, 0.2645], ["F", "2a", 0.2674, 0, 0.0103], ["F", "2a", 0.4483, 0, 0.1772], ["F", "2a", 0.4722, 0, 0.9257], ["F", "2a", 0.5033, 0, 0.5173], ["F", "2a", 0.7279, 0, 0.4372], ["F", "2a", 0.7652, 0, 0.0143], ["F", "2a", 0.9506, 0, 0.1766], ["F", "2a", 0.988, 0, 0.7573], ["F", "4b", 0.1003, 0.2617, 0.2132], ["F", "4b", 0.1038, 0.2665, 0.4471], ["F", "4b", 0.1122, 0.2306, 0.7441], ["F", "4b", 0.1155, 0.2414, 0.9776], ["F", "4b", 0.3395, 0.251, 0.6887], ["F", "4b", 0.3466, 0.2675, 0.9193], ["F", "4b", 0.3693, 0.2664, 0.271], ["F", "4b", 0.3766, 0.2523, 0.502]], "relaxed_in": "r²SCAN+U (U = 2.3 eV on Co)", "starting_structure": "a guess, made by putting other elements into another crystal's structure, and relaxing or resizing it with learned potentials"}, "values": {"sites": {"Ba1": {"Vzz_1e21_V_per_m2": -2.38, "asymmetry": 0.47, "isotope": "137Ba", "quadrupole_coupling_size_MHz": 13.6, "highest_NQR_line_MHz": 7.04}, "Ba2": {"Vzz_1e21_V_per_m2": 4.38, "asymmetry": 0.46, "isotope": "137Ba", "quadrupole_coupling_size_MHz": 25.0, "highest_NQR_line_MHz": 12.9}, "Ba3": {"Vzz_1e21_V_per_m2": -10.1, "asymmetry": 0.1, "isotope": "137Ba", "quadrupole_coupling_size_MHz": 57.4, "highest_NQR_line_MHz": 28.7}, "Ba4": {"Vzz_1e21_V_per_m2": -10.2, "asymmetry": 0.09, "isotope": "137Ba", "quadrupole_coupling_size_MHz": 58.1, "highest_NQR_line_MHz": 29.1}, "Ba5": {"Vzz_1e21_V_per_m2": 4.7, "asymmetry": 0.33, "isotope": "137Ba", "quadrupole_coupling_size_MHz": 26.8, "highest_NQR_line_MHz": 13.6}, "Ba6": {"Vzz_1e21_V_per_m2": -2.69, "asymmetry": 0.37, "isotope": "137Ba", "quadrupole_coupling_size_MHz": 15.4, "highest_NQR_line_MHz": 7.86}, "Co1": {"Vzz_1e21_V_per_m2": 9.16, "asymmetry": 0.2, "Vzz_axis": "at 65° to its shortest bond (to F)", "isotope": "59Co", "quadrupole_coupling_size_MHz": 93.0, "highest_NQR_line_MHz": 19.9}, "Co2": {"Vzz_1e21_V_per_m2": -9.05, "asymmetry": 0.65, "Vzz_axis": "along b", "isotope": "59Co", "quadrupole_coupling_size_MHz": 91.9, "highest_NQR_line_MHz": 18.8}, "Co3": {"Vzz_1e21_V_per_m2": -9.05, "asymmetry": 0.64, "Vzz_axis": "along b", "isotope": "59Co", "quadrupole_coupling_size_MHz": 92.0, "highest_NQR_line_MHz": 18.8}, "Co4": {"Vzz_1e21_V_per_m2": 9.68, "asymmetry": 0.05, "Vzz_axis": "at 67° to its shortest bond (to F)", "isotope": "59Co", "quadrupole_coupling_size_MHz": 98.3, "highest_NQR_line_MHz": 21.1}, "Co5": {"Vzz_1e21_V_per_m2": 9.73, "asymmetry": 0.41, "Vzz_axis": "at 54° to its shortest bond (to F)", "isotope": "59Co", "quadrupole_coupling_size_MHz": 98.8, "highest_NQR_line_MHz": 20.8}, "Co6": {"Vzz_1e21_V_per_m2": 9.8, "asymmetry": 0.45, "Vzz_axis": "at 59° to its shortest bond (to F)", "isotope": "59Co", "quadrupole_coupling_size_MHz": 99.5, "highest_NQR_line_MHz": 20.9}, "F1": {"Vzz_1e21_V_per_m2": 5.27, "asymmetry": 0.06}, "F2": {"Vzz_1e21_V_per_m2": 4.18, "asymmetry": 0.0}, "F3": {"Vzz_1e21_V_per_m2": -7.14, "asymmetry": 0.8}, "F4": {"Vzz_1e21_V_per_m2": -7.11, "asymmetry": 0.81}, "F5": {"Vzz_1e21_V_per_m2": 4.2, "asymmetry": 0.01}, "F6": {"Vzz_1e21_V_per_m2": 5.27, "asymmetry": 0.05}, "F7": {"Vzz_1e21_V_per_m2": 6.38, "asymmetry": 0.17}, "F8": {"Vzz_1e21_V_per_m2": -3.99, "asymmetry": 0.17}, "F9": {"Vzz_1e21_V_per_m2": -4.0, "asymmetry": 0.17}, "F10": {"Vzz_1e21_V_per_m2": 6.5, "asymmetry": 0.15}, "F11": {"Vzz_1e21_V_per_m2": 4.3, "asymmetry": 0.25}, "F12": {"Vzz_1e21_V_per_m2": 4.44, "asymmetry": 0.04}, "F13": {"Vzz_1e21_V_per_m2": 4.18, "asymmetry": 0.4}, "F14": {"Vzz_1e21_V_per_m2": 4.61, "asymmetry": 0.12}, "F15": {"Vzz_1e21_V_per_m2": 6.88, "asymmetry": 0.14}, "F16": {"Vzz_1e21_V_per_m2": 5.19, "asymmetry": 0.29}, "F17": {"Vzz_1e21_V_per_m2": 5.23, "asymmetry": 0.29}, "F18": {"Vzz_1e21_V_per_m2": 6.86, "asymmetry": 0.14}}}, "ground_state": {"method": "r²SCAN+U", "program": "dft", "energy_above_hull_meV_per_atom": 2, "magnetic_order": "ferrimagnetic"}, "notes_on_the_results": {"notes": ["By Löwdin's projections, Co4's d orbitals hold 7.18 electrons, and dxy + dx²−y² − (dxz + dyz)/2 − dz² is +0.33, with z along the axis of Vzz; Co5's d orbitals hold 7.20 electrons, and dxy + dx²−y² − (dxz + dyz)/2 − dz² is +0.35, with z along the axis of Vzz; Co6's d orbitals hold 7.20 electrons, and dxy + dx²−y² − (dxz + dyz)/2 − dz² is +0.35, with z along the axis of Vzz. These counts move charge from anions to cations, so they compare only between sites with like neighbours, and to about 0.03 electron. A positive imbalance makes Vzz more positive, but uneven p orbitals, which aren't counted, often outweigh it.", "Where the asymmetry is near 1, Vzz's sign and axis say little.", "The remaining notes are on the crystal's structure and ground state.", "The crystal's relaxation began in space group Immm with 39 atoms in the primitive cell, and didn't keep that symmetry.", "The electrons with a U may settle in several states, and this is the lowest that a search found in this cell."]}, "run_times": {"this_property": ["r²SCAN+U single point with electric field gradients (39 atoms, 80 k-points, spin-polarised): 3.2 min on 16 vCPUs (AMD EPYC).", "r²SCAN+U single point (39 atoms, 80 k-points, spin-polarised): 3.4 min on 16 vCPUs (AMD EPYC).", "Together these used 1.8 vCPU-hours."]}}